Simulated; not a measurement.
{"formula": "Tl3PaF7", "space_group": "Cm", "property": "effective masses", "method": {"name": "r²SCAN without spin–orbit coupling or phonons, as the bare bands' conductivity masses, averaged over each edge's carriers at 300 K", "program": "The DFT code and BoltzTraP2 26.3.1", "known_error": "We have no test on magnets or on bands as narrow as its holes', whose masses depend strongly on the functional, and whose real carriers often hop as small polarons."}, "notes": ["A carrier's mass is the harmonic mean over directions.", "The distance to the next band is the least at one k-point, among the states within 0.1 eV of the edge.", "A density-of-states mass is that of one band with both spins which would hold as many carriers.", "The moments are held in their order, which a real crystal may have lost at 300 K. Another order, even of nearly the same energy, can halve or double a heavy mass.", "Values are capped at 50 mₑ. A heavier mass is only rough, and the interpolation's noise can make it far too light.", "In reality an actinide's 5f bands are much changed by spin–orbit coupling and by correlation, which are left out, so the figures for any edge that is made of them are only a rough guide.", "Coordinates of k are in the reciprocal axes of the conventional cell.", "The remaining notes are on the crystal's structure and ground state.", "Few compounds of Pa have been made, so a missing competing phase is likelier than usual.", "A partly filled 5f shell has several states in r²SCAN, and a calculation can end in one that is up to 0.1 eV per atom above the lowest, with another gap and another ranking of the magnetic orders.", "r²SCAN puts the filled 5f levels of protactinium too high and the empty ones too low, so the real gap may be much wider than r²SCAN's, as it was by 1.5 to 2 eV in our tests of three dioxides.", "The ground state's two gaps alone don't show whether spin–orbit coupling has inverted the bands.", "With spin–orbit coupling a gap in r²SCAN is usually too narrow, unless the bands are inverted, so it needn't be nearer the real one than the gap without.", "r²SCAN can choose the wrong magnetic order, or give one to a crystal that really has none."], "caution": "Some of these results are doubtful; see the notes after them.", "structure": {"cell": {"a": 8.48, "b": 8.496, "c": 7.074, "beta": 117.68}, "sites": [["Tl", "2a", 0, 0, 0], ["Tl", "4b", 0.0148, 0.245, 0.479], ["Pa", "2a", 0.4656, 0, 0.9449], ["F", "2a", 0.1516, 0, 0.7649], ["F", "2a", 0.3749, 0, 0.1957], ["F", "2a", 0.6059, 0, 0.7419], ["F", "4b", 0.1543, 0.3252, 0.1626], ["F", "4b", 0.3736, 0.2292, 0.7525]], "relaxed_in": "r²SCAN", "starting_structure": "a calculated one from the Alexandria database"}, "values": {"electron_mass_mₑ": 1.1, "electron_masses_by_direction_mₑ": {"along b": 0.67, "at 8° from a": 1.1, "at 8° from the normal to the ab plane": 3.7}, "electron_density_of_states_mass_mₑ": 1.6, "effective_density_of_conduction_states_at_300_K_per_cm3": 5.1e+19, "conduction_bottom_at": "near k = (0.97, 0, −0.31)", "distance_to_the_next_conduction_band_of_its_spin_eV": 0.45, "distance_to_the_conduction_bottom_of_the_other_spin_eV": 0.02, "hole_mass_mₑ": "over 50", "hole_masses_by_direction_mₑ": {"at 3° from c": "over 50", "along b": "over 50", "at 3° from the normal to the bc plane": "over 50"}, "hole_density_of_states_mass_mₑ": 23, "effective_density_of_valence_states_at_300_K_per_cm3": 2.7e+21, "valence_top_at": "zone-boundary point k = (0, 0, 0.5)", "distance_to_the_next_valence_band_of_its_spin_eV": "over 3", "distance_to_the_valence_top_of_the_other_spin_eV": "over 3"}, "ground_state": {"method": "r²SCAN", "program": "dft", "energy_above_hull_meV_per_atom": 46, "magnetic_order": "ferromagnetic", "kind_of_order_is_decided_in_this_method": false}, "notes_on_the_results": {"notes": ["Spin–orbit coupling, which is left out, takes much of r²SCAN's gap, so the real masses may be far from these, and even several times lighter.", "Holes, whose edge lies at the zone-boundary point k = (0, 0, 0.5): 110 mₑ at 3° from c, 180 along b and 970 at 3° from the normal to the bc plane, with a harmonic mean of 190. Their density-of-states mass, that of one band with both spins which would hold as many carriers as all their valleys do, is 22.7 mₑ. At the edge's own wavevector, the next band of its spin lies 4.01 eV lower. Among the states within 0.1 eV of the edge, that vertical distance falls to about 3.82 eV. The other spin's edge lies about 3.82 eV lower.", "HSE06 puts the valence top at zone-boundary point k = (0, 1, 0), so the holes' masses may differ from these.", "The gap of these bands, 0.64 eV, is well under HSE06's, 1.99, so their edges may be other states than the real ones, or have other shapes.", "The remaining notes are on the crystal's structure and ground state.", "The ground state's moments on protactinium are the spins alone, without the orbital moments that spin–orbit coupling brings. The real moments on protactinium, and their order, may be quite different, or they may vanish.", "The magnetic order is undecided, since the lowest states are too close to rank with confidence."]}, "run_times": {"this_property": ["r²SCAN single point with band energies, 6 runs (11 atoms, 6×6×6 k-mesh, spin-polarised): from 23 s (bands at 1 k-point) to 61 s (bands at 320 k-points) on 16 vCPUs (Intel Xeon), summing to 4.1 min.", "BoltzTraP2, band interpolation and Boltzmann transport (11 atoms, 3 bands, 526 irreducible k-points): 8 s on 4 vCPUs (AMD EPYC).", "Together these used 66 vCPU-minutes."]}}